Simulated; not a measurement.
{"formula": "Cu3InTiTe4", "space_group": "P2_1/m", "property": "point defect", "of": {"defect": "Ti vacancy"}, "method": {"name": "HSE06 supercell at one k-point, with the atoms held where r²SCAN+rVV10 left them after a search in PBEsol, and corrected for its size", "program": "VASP 6.6.1, with our DFT code for the band gap and the permittivities, and pydefect 0.10.1 for the correction"}, "notes": ["Charges from +2 to −4 were calculated, in a supercell of 54 atoms whose images lie 10.0 Å apart. There, at one mean-value k-point, away from Γ, VASP relaxed 51 defect structures with PBEsol, and then, with r²SCAN+rVV10, the best at each charge that the defect held. A relaxation stops, often at its first step in the second functional, once it is predicted to gain under 4 meV more in the first or 8 meV in the second, and that gain is counted. One that runs out of steps may have up to 50 meV left. The size correction (after Kumagai and Oba) uses a static permittivity taken as 25 to 65 by axis. In our DFT code's perturbation theory with r²SCAN a polar vibration is imaginary, at 40i cm⁻¹, so the crystal has no static permittivity of its own, and that vibration is taken as real and very soft.", "Only the nearest neighbours are listed, so longer bonds may be left out.", "The remaining notes are on the crystal's structure and ground state.", "r²SCAN+rVV10 puts Cu's and Ag's filled d levels too high, so such a compound's gap is typically 0.6 to 1.1 eV too narrow, and can close."], "caution": "Some of these results are doubtful; see the notes after them.", "values": {"host_band_gap_eV": 0.95}, "structure": {"cell": {"a": 5.996, "b": 8.028, "c": 10.126, "beta": 105.12}, "sites": [["Cu", "2e", 0.1653, 0.25, 0.3146], ["Cu", "4f", 0.2123, 0.009, 0.4991], ["In", "2e", 0.7214, 0.25, 0.9084], ["Ti", "2e", 0.6513, 0.25, 0.2905], ["Te", "2e", 0.2944, 0.25, 0.0847], ["Te", "2e", 0.5326, 0.25, 0.5273], ["Te", "4f", 0.1049, 0.0146, 0.7305]], "relaxed_in": "r²SCAN+rVV10", "starting_structure": "a calculated one from the Open Quantum Materials Database"}, "ground_state": {"method": "r²SCAN+rVV10", "program": "our DFT code", "energy_above_hull_meV_per_atom": 125, "magnetic_order": "none"}, "notes_on_the_results": {"notes": ["By its imaginary polar vibration the perfect crystal would distort at 0 K, and these numbers are for the undistorted form.", "VASP then ran HSE06 on seven of the defect's structures and on the perfect cell, with the atoms held. Those are the states that were stable in r²SCAN or might become so, and the hybrid hasn't tested any other charge. The valence-band top is the perfect cell's highest level, moved by r²SCAN's step from its k-point to the true top, and the gap of 0.9 eV is HSE06's by our DFT code. These values leave out spin–orbit coupling, which narrows the ground state's gap by 0.02 eV.", "A carrier is widely spread in the hybrid. In so small a cell its exchange with itself and the size correction then make its level too deep, so that isn't settled.", "A charge of +1 isn't counted, since its last carriers are probably the band's own, which only so small a cell holds near the defect.", "As the Fermi level rises through the gap, the defect's charge seems to go from +1 to 0, then −2, then −4. (+1/0) isn't settled, and came out 0.04 eV above the valence-band top and 0.91 eV below the conduction-band bottom. (0/−2) lies 0.33 eV above the valence-band top and 0.62 eV below the conduction-band bottom. It takes more than one electron at once (negative U), and there the charge −1 lies 0.19 eV higher. (−2/−4) lies 0.86 eV above the valence-band top and 0.09 eV below the conduction-band bottom. It takes more than one electron at once (negative U), and there the charge −3 lies 0.25 eV higher.", "Counting from the valence-band top, the study from r²SCAN+rVV10's energies, in the same gap, has (0/−2) at 0.30 eV; (−2/−4) at 0.74 eV.", "At a charge of −4, one In atom nearby moves 1.2 Å towards the site, and then has 4 Te at 3.06 to 3.43 Å and 1 Cu at 3.47 Å, while one other In atom moves 0.7 Å towards the site. At a charge of −2, one Te atom nearby moves 1.2 Å, and then has 1 Cu at 2.65 Å, 1 Te at 2.89 Å and 2 In at 3.08 to 3.33 Å. At a charge of 0, one In atom nearby moves 1.2 Å, and then has 4 Te at 2.90 to 3.02 Å, and two Te have formed a bond of 2.95 Å. At a charge of +1, with one unpaired electron, one In atom nearby moves 1.4 Å, and then has 4 Te at 2.81 to 3.00 Å and 1 Ti at 3.29 Å, and two Te have formed a bond of 2.97 Å.", "At a charge of +1 a carrier has a wide orbital, which in so small a cell gains up to 0.09 eV too much by exchange with itself, so it may be bound that much less.", "At a charge of +2 at least one starting structure didn't settle, or rearranged the whole cell, and is left out. At a charge of −2 or above, the vacancy's holes can bond the anions around it in many ways. So further starting structures brought those anions together, or moved one towards the empty site. The most promising new structures, if any, were also relaxed in r²SCAN+rVV10, and count where it finds them clearly lower. A still lower one isn't ruled out. That near the conduction-band bottom, and at so high a charge, (−2/−4) may not lie in the gap at all, given the error of the correction for the cell's size."], "on_the_method": {"known_error": "This sort of defect wasn't checked systematically, but donors' levels deeper than 0.1 eV were 0.3 eV from measured ones on average, and anion vacancies' 0.5 eV."}}, "run_times": {"this_property": ["Our DFT code, r²SCAN single point (18 atoms, 24 k-points): 23 s on 4 vCPUs (Intel Xeon).", "Our DFT code, r²SCAN single point (18 atoms, 90 k-points): 14 s on 16 vCPUs (AMD EPYC).", "Our DFT code, r²SCAN single point with band energies, 4 runs (18 atoms, 54 k-points): from 9 s (bands at 10 k-points) to 33 s (bands at 102 k-points) on 16 vCPUs, summing to 71 s.", "Our DFT code, r²SCAN single point with band energies (18 atoms, 40 k-points, bands at 4 k-points): 43 s on 4 vCPUs (Intel Xeon).", "Our DFT code, HSE06 single point with band energies (18 atoms, 36 k-points, bands at 4 k-points): 7.8 min on 32 vCPUs (Intel Xeon).", "Our DFT code, HSE06 single point (18 atoms, 36 k-points): 4.8 min on 32 vCPUs (Intel Xeon).", "Our DFT code, r²SCAN DFPT Γ-point phonons, permittivity and Born charges with their ground state (18 atoms, 54 k-points, further k-points of its own for the field's response): 3.8 min on 16 vCPUs (AMD EPYC).", "pydefect, finite-size charge corrections, 53 runs: 1 to 4 s each on 4 vCPUs, summing to 2.3 min.", "Its runs, timed or not, include those on the perfect crystal, and the semilocal search for the defect's structures."]}}